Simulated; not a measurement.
{"formula": "Ta3C2", "space_group": "P-3m1", "property": "optical response and colour of a metal", "method": {"name": "r²SCAN", "program": "dft", "known_error": "In our tests on 21 metals, its reflectance near 633 nm missed the measured one by 4 percentage points in the median, but by 19 to 28 in copper, TiN and AuAl₂, and in an earlier test by 38 in VN."}, "notes": ["The spectrum is that of independent particles, without local fields or spin–orbit coupling. The free electrons' damping isn't calculated, but taken as 0.1 eV. The transitions between bands are smeared by 0.1 eV, and their lifetimes, which would smooth peaks and dips, are left out.", "A reflectance is a flat surface's at normal incidence, and the colour is that of its mirror reflection in daylight. They and ε are means over polarisations. The film is free-standing and has that mean ε, and the sunlight is AM1.5G. The sphere is far smaller than the wavelength, and a value for a range is a mean over photon energy.", "The lowest plasmon is taken as the first energy at which ε₁ rises through zero with an ε₂ under 2, or under 5 if that zero is sharp. The strongest peak of energy loss can lie far higher. Over 8 eV ε₁ often grazes zero, so the plasmon can be many eV wide, and another zero could have counted. Its energy hasn't been tested against measurement."], "caution": "The crystal's structure or ground state is in some doubt; see the notes after the results.", "values": {"unscreened_plasma_energy_of_free_electrons_eV": 4.41, "least_unscreened_plasma_energy_over_polarisations_eV": 3.86, "polarisation_of_plasmon_and_onset": "across c", "lowest_plasmon_eV": 22.93, "interband_onset_eV": null, "reflectance_percent": {"450 nm": 51, "550 nm": 50, "633 nm": 52, "650 nm": 52}, "permittivity_at_633_nm": {"ε1": 3.0, "ε2": 21}, "interband_ε2": {"0.5 eV": 32, "0.75 eV": 45, "1 eV": 37, "1.25 eV": 26, "1.5 eV": 26, "2 eV": 20, "3 eV": 17, "5 eV": 11}, "colour_CIELAB": {"L*": 76, "a*": 1, "b*": 0, "C*": 1}, "sunlight_absorbed_by_an_opaque_piece_percent": 44, "daylight_through_a_10_nm_film_percent": 23, "width_of_hyperbolic_range_eV": 0.0, "absorption_of_a_small_sphere_in_water_um2_per_um3": {"400 to 700 nm": 12, "700 to 1350 nm": 5.0}, "mean_interband_ε2_from_800_to_2500_nm": 34}, "structure": {"cell": {"a": 3.131, "c": 7.544}, "sites": [["Ta", "1a", 0, 0, 0], ["Ta", "2d", "1/3", "2/3", 0.3315], ["C", "2d", "1/3", "2/3", 0.8256]], "relaxed_in": "r²SCAN", "starting_structure": "a calculated one from the Alexandria database"}, "ground_state": {"method": "r²SCAN", "program": "dft", "energy_above_hull_meV_per_atom": 99, "magnetic_order": "none"}, "notes_on_the_results": {"notes": ["The free electrons' plasma energy is 4.41 eV (4.7 across c and 3.9 along c). The plasmon is given for light polarised across c, where the crystal conducts best. That polarisation's ε₁ first rises through zero at 1.09 eV, but with an ε₂ of 26 that is too damped to count as a plasmon. The lowest zero that is sharp, or has little loss, is the plasmon at 22.93 eV.", "Up to 8 eV, the mean ε₂ of the transitions between bands has a local peak of 46 at 0.8 eV. For light polarised across c, the ε₂ of the transitions between bands is already over 1 at 0.3 eV, the lowest energy that is looked at, so no onset is given. A clear window, in which it stays under 1 just above the plasmon, is looked for only where the plasmon lies under 5 eV.", "At 633 nm, depending on the polarisation, it reflects 49% across c and 58% along c, a contrast of 10 points by the unrounded values.", "The absorption of a small sphere of it in water has no strong, clear peak between 0.5 and 5 eV, but rises to 43 μm² per μm³ by 5 eV. The sphere's plasmon needs ε₁ near −3.5 and a small ε₂.", "From 4.82 eV to 6.19 eV, ε₁ is negative for one polarisation and positive for another, and that is the widest of several such stretches. But to count as hyperbolic it has to be larger in size than ε₂ in both, and no such range is 0.05 eV wide. Within that stretch it comes nearest at 5.68 eV, where ε is −0.80 + 8.9i across c and 0.85 + 9.4i along c.", "The remaining notes are on the crystal's structure and ground state.", "Another structure of this formula, one from Alexandria in space group R-3m, lies 96 meV per atom below the crystal."]}, "run_times": {"this_property": ["r²SCAN single point with independent-particle optics (5 atoms, 1,125 k-points, 60 bands, k·p interpolation between the k-points): 24 s on 4 vCPUs (AMD EPYC)."]}}